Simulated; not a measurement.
{"title": "HF replacing CH₃ on (*O)₃Si(CH₃), with NH₃ as the proton's relay, on α-cristobalite SiO₂(101) with 4.9 Si–CH₃ per nm²", "sort": "exchange of an end group", "process": "chemical etching, by neutral molecules or atoms in a vacuum, with no ions, light or solvent", "equation": "(*O)₃Si(CH₃) + HF(g) + NH₃(g) → (*O)₃SiF + CH₄(g) + NH₃(g)", "notation": "A star marks an atom that is bound to the rest of the solid, a dot a dangling bond, and (g) one molecule or atom in the gas.", "surface": "α-cristobalite SiO₂(101) with 4.9 Si–CH₃ per nm².", "molecules": ["HF, hydrogen fluoride", "NH₃, ammonia"], "series": [{"series": "A molecule breaks one of a surface atom's bonds (the etchant: HF; the surface: α-cristobalite SiO₂(101) with 4.9 Si–CH₃ per nm²; the site: 1; the bond: to CH₃; the atom's end groups: (CH₃); the atom's bonds to the solid: 3)", "what_changes": "the proton's relay", "here": "NH₃"}, {"series": "A molecule breaks one of a surface atom's bonds (the etchant: HF; the proton's relay: NH₃; the atom's end groups: (CH₃); the atom's bonds to the solid: 3; the kind of bond: an end group's)", "what_changes": "the surface and its site", "here": "α-cristobalite SiO₂(101) with 4.9 Si–CH₃ per nm²; site 1; (*O)₃Si(CH₃); bond to CH₃"}], "method": {"slab": "The slab was cut from the bulk crystal, with two sheets of tetrahedra. Its lowest layers are held at the bulk's places, and their cut bonds are capped with H. Its top was annealed with the learned potential PET-MAD-S 1.6, and r²SCAN+rVV10 then chose among several forms. For this record DFT relaxed all but the 40 held atoms of the slab's 128 (Si₃₂C₈H₃₂O₅₆), in a periodic cell of 12.86 by 12.86 Å at 99° (1.63 nm²) that is 25 Å high. The cell's sides and the held atoms' places were set beforehand, with our DFT code, another plane-wave PAW code.", "dft": "Plane-wave PAW DFT in VASP 6.6.1, with a cutoff of 500 eV, the Γ point alone, Gaussian smearing of 0.01 eV and a dipole correction. Each gas is one molecule in a box, at the same cutoff. The PAW datasets are VASP's C_GW_new, F_GW_new, H_GW, N_GW_new, O_GW_new and Si, whose projectors are applied in real space on slabs. Structures were converged on r²SCAN+rVV10's own forces, to 0.03 eV/Å unless a doubt says otherwise, by our optimiser, in which a learned potential only chooses the next point. Each energy is then a single point from a fresh start, with its total moment held at a whole number. Where a closed shell on a slab had orbitals that polarise easily, or a narrow gap, a start with opposed moments was tried too, and a triplet if that won, if the gap was narrow or, in r²SCAN+rVV10, if one atom had filled and empty levels close together. A molecule with a small gap was tried at other total moments. Other methods began from r²SCAN+rVV10's moments, and on a slab kept an open shell's total. The lowest state is given, and that search can miss a lower one. The values in HSE06-D3(BJ), rev-vdW-DF2 and RPBE are such single points on r²SCAN+rVV10's structures, and not those methods' own minima or saddles. RPBE has no dispersion term, so can put a state that dispersion binds, as it does a large adsorbed molecule, far too high. The values on a finer k-mesh are single points on the same structures. Short launches in RPBE start each run, seed its spins, and print the charges of r²SCAN+rVV10's orbitals, which they then hold still. Their energies and forces, of which VASP can warn, aren't used. HSE06's exact exchange is on VASP's coarser grid (PRECFOCK = Fast), which by an estimate puts about 1% of such cases off by 0.02 to 0.05 eV, or over 10% of a small value.", "search": "Paths were searched with the potential PET-MAD (PET-MAD-S 1.6, learned from r²SCAN without spin), with D3(BJ) added. From 1 choice of reacting atoms it relaxed 179 poses with the bonds half made, tried to climb from 26 of them to saddles, and drove the bonds from 16 other starts, and found 41 paths, repeats included. 5 of the lowest paths were then tried in DFT. The record gives one that runs downhill from the gas if there is one, and otherwise the lowest, preferring those without side reactions. Each saddle has a negative curvature in DFT, and was followed down on both sides. A lower path, or another reaction altogether, may exist. Any barrier between the gas and the path's start wasn't searched for in DFT. Beside those counts, a second search from 40 new starts, with another learned potential, offered DFT two further paths. The path that is given came from it. The lowest product was also sought by a second search, from new starts. Adsorbed forms were then sought again, by 234 relaxations on PET-MAD, this time also keeping those in which a proton passes to a base. DFT relaxed none of the new forms.", "clusters": "A value “on a cluster” is the slab's in HSE06-D3(BJ), plus the named method's less HSE06-D3(BJ)'s on CH10FNO3Si, which is cut from each structure around the reacting atoms, with H on its 3 cut bonds. A gas is its own cluster. Those runs are PySCF's, all-electron and scalar-relativistic (X2C), with density fitting and no counterpoise correction. The functionals are in x2c-TZVPPall with added diffuse functions, and the VV10 and rVV10 terms are evaluated on densities that were converged without them. CCSD(T) is on restricted Hartree–Fock orbitals in x2c-TZVPPall, with a frozen core, and without the empty natural orbitals that MP2 and HSE06 hardly fill. MP2 adds those orbitals and the step to x2c-QZVPPall with diffuse functions, without extrapolating. Whatever the cluster leaves out, such as most of a molecule's binding by dispersion, stays the hybrid's. As a test of the cut, the change from r²SCAN+rVV10 to HSE06-D3(BJ) in the barrier differs by 0.02 eV between cluster and slab, or 1% of that value. In six steps of deposition, ωB97M-V's values on a cluster lay a mean 0.07 eV (6%) from its values on the whole slab in our DFT code, mostly binding more, and 0.19 eV (25%) for one adsorption.", "zero_point_terms": "They are harmonic, from the vibrations of 14 atoms at and around the reacting bonds, with all the others held. DFT's are from central differences of 0.03 Å, which soften the turning of an X–H, so that a free H₂'s or HF's reads up to about 200i cm⁻¹. "}, "known_errors": ["Where 17 saddles from the same search were set against experiments, mostly for small molecules on silicon and metals, r²SCAN+rVV10's energy from the gas was off by 0.38 eV on average (70% of their mean size), and too low in 16. Against seven measured activation energies of eliminations from silanes, halodisilanes and germanes in the gas, r²SCAN+rVV10 with zero-point terms was off by 0.18 eV on average (8%), and missed our mark on the changes between like reactions (0.28 eV off, or about 100% of their mean size). On those molecules ωB97M-V (7%) and CCSD(T) (5%) met our marks. The highest step of one atom's removal didn't predict the measured activation energies of eight whole etches of Si and SiO₂, and missed our mark. Three of those, all by halogens or their atoms, had a stage for which no path to a stable product was found, and the other five were off by 0.8 eV on average (about 80%). These checks, and any counts of repeated searches, are from calculations in our DFT code, another code. The quickest 26 of 28 steps that were searched afresh in both codes had the same sort of outcome, though in one a search found only a part of the path. Their r²SCAN+rVV10 barriers and other energies differed by a mean 0.018 eV (under 2%), and by at most 0.05 eV but for two reaction energies (0.13 and 0.28 eV), whose searches probably found different products. The other 2 weren't compared.", "In a random 44 steps with a whole barrier, a harder search from another seed moved that by a mean 0.04 eV (3%), and lowered no highest saddle by over 0.05 eV, but in two it found only a barrier 0.3 or 0.5 eV (5 or 48%) higher. Of eight with a partial or stray path, it lowered one by 1.05 eV (75% of those barriers' mean). Of 11 with no barrier, it gave a saddle in one. ", "Energies are electronic ones, extrapolated to no smearing, with no zero-point, thermal or entropy terms and no spin–orbit coupling. They hold for this slab and coverage, and the slab's size wasn't varied for this case.", "A lower adsorbed form may still lie nearby. "], "reacting_bonds": {"mechanism_searched": "The reacting Si atom gains F, and the C atom from which it parts gains H. The proton goes by way of NH₃, which takes it and gives up one of its own.", "site_and_mechanism": "by a relay", "bonds_to_form": ["Si81–F129", "N131–H130", "C113–H132"], "bonds_to_break": ["F129–H130", "N131–H132", "Si81–C113"]}, "outcome": "One saddle was found on the path.", "values": [{"quantity": "barrier", "definition": "The energy of the saddle less that of the path's start.", "eV": {"r²SCAN+rVV10": 1.53, "CCSD(T) on a cluster": 1.75, "HSE06-D3(BJ)": 1.71, "rev-vdW-DF2": 1.54, "RPBE": 1.76, "ωB97M-V on a cluster": 1.67, "r²SCAN+rVV10 on a finer k-mesh": 1.53}, "agreement": "The slab's 3 methods with dispersion span 0.18 eV, or 12% of r²SCAN+rVV10's value.", "zero_point_term_to_add_eV": {"r²SCAN+rVV10": -0.05}}, {"quantity": "saddle's energy from the gas", "definition": "The energy of the saddle less that of the reactants apart. It's negative where the saddle lies below the gas's level.", "eV": {"r²SCAN+rVV10": 0.51, "CCSD(T) on a cluster": 0.94, "HSE06-D3(BJ)": 0.77, "rev-vdW-DF2": 0.6, "RPBE": 1.48, "ωB97M-V on a cluster": 0.8, "r²SCAN+rVV10 on a finer k-mesh": 0.51}, "agreement": "The slab's 3 methods with dispersion agree on the sign, and span 0.26 eV, or 51% of r²SCAN+rVV10's value. RPBE, without dispersion, has the same sign as r²SCAN+rVV10.", "zero_point_term_to_add_eV": {"r²SCAN+rVV10": 0.12}}, {"quantity": "reverse barrier", "definition": "The energy of the saddle less that of the path's end.", "eV": {"r²SCAN+rVV10": 2.59, "CCSD(T) on a cluster": 2.94, "HSE06-D3(BJ)": 2.67, "rev-vdW-DF2": 2.48, "RPBE": 2.85, "ωB97M-V on a cluster": 2.76, "r²SCAN+rVV10 on a finer k-mesh": 2.59}, "agreement": "The slab's 3 methods with dispersion span 0.19 eV, or 7% of r²SCAN+rVV10's value.", "zero_point_term_to_add_eV": {"r²SCAN+rVV10": -0.01}}, {"quantity": "adsorption energy", "definition": "The energy of the path's start less that of the reactants apart. It's negative where the gas binds, before it reacts. Only places near the reacting sites were searched.", "eV": {"r²SCAN+rVV10": -1.02, "CCSD(T) on a cluster": -0.81, "HSE06-D3(BJ)": -0.94, "rev-vdW-DF2": -0.94, "RPBE": -0.27, "ωB97M-V on a cluster": -0.87, "r²SCAN+rVV10 on a finer k-mesh": -1.02}, "agreement": "The slab's 3 methods with dispersion agree on the sign, and span 0.08 eV, or 8% of r²SCAN+rVV10's value. RPBE, without dispersion, has the same sign as r²SCAN+rVV10.", "zero_point_term_to_add_eV": {"r²SCAN+rVV10": 0.17}}, {"quantity": "reaction energy", "definition": "The energy of the products apart less that of the reactants apart. It's negative where the step releases energy. The surface after was relaxed from this path's end, and may not be in its lowest form.", "eV": {"r²SCAN+rVV10": -1.66, "CCSD(T) on a cluster": -1.61, "HSE06-D3(BJ)": -1.5, "rev-vdW-DF2": -1.51, "RPBE": -1.65, "ωB97M-V on a cluster": -1.56, "r²SCAN+rVV10 on a finer k-mesh": -1.66}, "agreement": "The slab's 3 methods with dispersion agree on the sign, and span 0.16 eV, or 10% of r²SCAN+rVV10's value. RPBE, without dispersion, has the same sign as r²SCAN+rVV10.", "zero_point_term_to_add_eV": {"r²SCAN+rVV10": 0.04}}, {"quantity": "reaction energy before anything leaves", "definition": "The energy of the path's end less that of the reactants apart.", "eV": {"r²SCAN+rVV10": -2.08, "CCSD(T) on a cluster": -2.01, "HSE06-D3(BJ)": -1.9, "rev-vdW-DF2": -1.88, "RPBE": -1.36, "ωB97M-V on a cluster": -1.96, "r²SCAN+rVV10 on a finer k-mesh": -2.08}, "agreement": "The slab's 3 methods with dispersion agree on the sign, and span 0.20 eV, or 10% of r²SCAN+rVV10's value. RPBE, without dispersion, has the same sign as r²SCAN+rVV10.", "zero_point_term_to_add_eV": {"r²SCAN+rVV10": 0.13}}, {"quantity": "desorption energy of what leaves", "definition": "The energy of the products apart less that of the path's end. It includes the surface's relaxation afterwards, and no barrier to it was searched for.", "eV": {"r²SCAN+rVV10": 0.42, "CCSD(T) on a cluster": 0.4, "HSE06-D3(BJ)": 0.41, "rev-vdW-DF2": 0.37, "RPBE": -0.28, "ωB97M-V on a cluster": 0.4, "r²SCAN+rVV10 on a finer k-mesh": 0.42}, "agreement": "The slab's 3 methods with dispersion agree on the sign, and span 0.05 eV, or 12% of r²SCAN+rVV10's value. RPBE, without dispersion, has the opposite sign to r²SCAN+rVV10.", "zero_point_term_to_add_eV": {"r²SCAN+rVV10": -0.08}}], "rate_constants": {"about": "log₁₀ of rates in s⁻¹ over one saddle at one site, by harmonic transition-state theory. Each takes its method's energies, and r²SCAN+rVV10's quantum vibrations of the atoms that the zero-point terms cover, with those under 50 cm⁻¹ raised to that. The spread is that of the methods with dispersion. It isn't the whole error, since tunnelling, other paths, anharmonic motion and the other atoms' entropy are left out. None is given where a barrier is too low for the theory, or from a molecule that the method binds by under 3kT. They haven't been checked against measurements, and aren't rates of growth or etching.", "tables": [{"of": "From the path's start over the saddle. The molecule can desorb instead, so this doesn't rank gases by how readily they react.", "rates": [{"celsius": 25, "log10_per_second": {"r²SCAN+rVV10": -13.0, "CCSD(T) on a cluster": -16.6, "HSE06-D3(BJ)": -16.0, "rev-vdW-DF2": -13.1, "RPBE": -16.8, "ωB97M-V on a cluster": -15.3}, "spread_in_decades": 3.6}, {"celsius": 250, "log10_per_second": {"r²SCAN+rVV10": -2.3, "CCSD(T) on a cluster": -4.4, "HSE06-D3(BJ)": -4.0, "rev-vdW-DF2": -2.4, "RPBE": null, "ωB97M-V on a cluster": -3.6}, "spread_in_decades": 2.1}, {"celsius": 600, "log10_per_second": {"r²SCAN+rVV10": 3.4, "CCSD(T) on a cluster": 2.1, "HSE06-D3(BJ)": 2.3, "rev-vdW-DF2": 3.3, "RPBE": null, "ωB97M-V on a cluster": 2.6}, "spread_in_decades": 1.3}]}, {"of": "Backwards from the path's end over the saddle. The molecule can desorb instead, so this doesn't rank gases by how readily they react.", "rates": [{"celsius": 25, "log10_per_second": {"r²SCAN+rVV10": -33.1, "CCSD(T) on a cluster": -39.2, "HSE06-D3(BJ)": -34.6, "rev-vdW-DF2": -31.4, "RPBE": null, "ωB97M-V on a cluster": -36.1}, "spread_in_decades": 7.8}, {"celsius": 250, "log10_per_second": {"r²SCAN+rVV10": -15.0, "CCSD(T) on a cluster": -18.4, "HSE06-D3(BJ)": -15.8, "rev-vdW-DF2": -14.0, "RPBE": null, "ωB97M-V on a cluster": -16.7}, "spread_in_decades": 4.4}, {"celsius": 600, "log10_per_second": {"r²SCAN+rVV10": -5.3, "CCSD(T) on a cluster": -7.4, "HSE06-D3(BJ)": -5.8, "rev-vdW-DF2": -4.7, "RPBE": null, "ωB97M-V on a cluster": -6.4}, "spread_in_decades": 2.7}]}]}, "notes": ["A separate search over sites and conformers found no product of this equation alone that lies more than 0.05 eV below this path's."], "states": {"about": "All of these are r²SCAN+rVV10's, unless a key names another method. An atom's number is its place in the cell, and a bonded neighbour is any atom within about 1.3 times the sum of the covalent radii, which at a saddle can be a mere contact. Energies count from the surface before the step, with any arriving gas far away. An imaginary wavenumber is from DFT's curvature along a direction that the optimiser's model gave, so its size is roughly a lower limit. Stiff vibrations are the harmonic ones above 1300 cm⁻¹, of the atoms around the reacting bonds alone. A slab's gap and edges are those of the whole thin slab at its k-points, surface states and underside included, so they aren't the material's own. Where a molecule has no bound empty level, its LUMO is a state of its box. The dipole is the whole cell's, and is positive where its positive end is on top. Bader's charges are from VASP's smooth valence density, in basins that critic2 found, and in tests lay up to 0.23 e from those of our DFT code (about 6% of Si's, and 10% of H's). ", "in_order": [{"state": "the surface before the step", "is": "a minimum", "lengths_Å": {"Si81–C113": 1.84}, "stiff_vibrations_per_cm": [1442, 1443, 3029, 3106, 3125], "bonded_neighbours_Å": {"Si81": "O85 1.62, O57 1.63, O78 1.63, C113 1.84", "C113": "H117 1.09, H125 1.09, H121 1.09, Si81 1.84"}, "bader_charges_e": {"Si81": 3.14, "C113": -0.7}, "gap_eV": {"r²SCAN+rVV10": 6.68, "HSE06-D3(BJ)": 7.36}, "band_edges_from_the_vacuum_eV": {"r²SCAN+rVV10": {"highest_filled": -7.32, "lowest_empty": -0.65}, "HSE06-D3(BJ)": {"highest_filled": -8.14, "lowest_empty": -0.78}}, "dipole_e_Å": 0.76}, {"state": "the first arriving gas", "is": "a molecule of HF", "lengths_Å": {"F129–H130": 0.92}, "stiff_vibrations_per_cm": [4055], "bonded_neighbours_Å": {"F129": "H130 0.92", "H130": "F129 0.92"}, "bader_charges_e": {"F129": -0.77, "H130": 0.77}, "homo_lumo_gap_eV": {"r²SCAN+rVV10": 9.72, "HSE06-D3(BJ)": 10.73}}, {"state": "the second arriving gas", "is": "a molecule of NH₃", "lengths_Å": {"N131–H132": 1.01}, "stiff_vibrations_per_cm": [1663, 1665, 3449, 3570, 3574], "bonded_neighbours_Å": {"N131": "H133 1.01, H132 1.01, H134 1.01", "H132": "N131 1.01"}, "bader_charges_e": {"N131": -1.23, "H132": 0.41}, "homo_lumo_gap_eV": {"r²SCAN+rVV10": 6.21, "HSE06-D3(BJ)": 6.75}}, {"state": "the path's start", "is": "a minimum", "energy_eV": -1.02, "lengths_Å": {"Si81–F129": 4.69, "N131–H130": 1.54, "C113–H132": 3.02, "F129–H130": 0.99, "N131–H132": 1.02, "Si81–C113": 1.83}, "bonded_neighbours_Å": {"Si81": "O57 1.63, O78 1.63, O85 1.64, C113 1.83", "C113": "H117 1.09, H121 1.09, H125 1.09, Si81 1.83", "F129": "H130 0.99", "H130": "F129 0.99", "N131": "H133 1.01, H134 1.02, H132 1.02", "H132": "N131 1.02"}, "bader_charges_e": {"Si81": 3.14, "C113": -0.74, "F129": -0.83, "H130": 0.73, "N131": -1.27, "H132": 0.46, "sum over the atoms from the gas": -0.01}, "gap_eV": {"r²SCAN+rVV10": 6.71, "HSE06-D3(BJ)": 7.49}, "dipole_e_Å": 0.29}, {"state": "the saddle", "is": "a saddle", "energy_eV": 0.51, "lengths_Å": {"Si81–F129": 1.65, "N131–H130": 1.02, "C113–H132": 1.54, "F129–H130": 2.45, "N131–H132": 1.23, "Si81–C113": 2.21}, "angles_deg": {"H130–F129–Si81": 83, "C113–Si81–F129": 84, "F129–H130–N131": 93, "H132–N131–H130": 109, "N131–H132–C113": 173, "Si81–C113–H132": 70}, "imaginary_wavenumber_per_cm": 814, "bonded_neighbours_Å": {"Si81": "O78 1.63, O85 1.66, O57 1.70, F129 1.65, C113 2.21", "C113": "H117 1.09, H125 1.09, H121 1.10, Si81 2.21", "F129": "Si81 1.65", "H130": "N131 1.02", "N131": "H133 1.02, H134 1.02, H130 1.02, H132 1.23", "H132": "N131 1.23"}, "bader_charges_e": {"Si81": 3.21, "C113": -0.47, "F129": -0.87, "H130": 0.52, "N131": -1.25, "H132": 0.47}, "gap_eV": {"r²SCAN+rVV10": 5.0, "HSE06-D3(BJ)": 5.41}, "dipole_e_Å": 1.18}, {"state": "the path's end", "is": "a minimum", "energy_eV": -2.08, "lengths_Å": {"Si81–F129": 1.59, "N131–H130": 1.02, "C113–H132": 1.09, "F129–H130": 3.0, "N131–H132": 3.12, "Si81–C113": 3.71}, "bonded_neighbours_Å": {"Si81": "F129 1.59, O57 1.61, O78 1.61, O85 1.61", "C113": "H117 1.09, H121 1.09, H132 1.09, H125 1.09", "F129": "Si81 1.59", "H130": "N131 1.02", "N131": "H134 1.01, H133 1.02, H130 1.02", "H132": "C113 1.09"}, "bader_charges_e": {"Si81": 3.26, "C113": -0.04, "F129": -0.85, "H130": 0.44, "N131": -1.24, "H132": 0.02}, "gap_eV": {"r²SCAN+rVV10": 5.52, "HSE06-D3(BJ)": 6.29}, "dipole_e_Å": 0.48}, {"state": "the surface after the step", "is": "a minimum", "lengths_Å": {"Si81–F129": 1.58}, "bonded_neighbours_Å": {"Si81": "F129 1.58, O85 1.61, O57 1.61, O78 1.61", "F129": "Si81 1.58"}, "bader_charges_e": {"Si81": 3.26, "F129": -0.85}, "gap_eV": {"r²SCAN+rVV10": 6.78, "HSE06-D3(BJ)": 7.51}, "band_edges_from_the_vacuum_eV": {"r²SCAN+rVV10": {"highest_filled": -7.53, "lowest_empty": -0.75}, "HSE06-D3(BJ)": {"highest_filled": -8.33, "lowest_empty": -0.82}}, "dipole_e_Å": 0.56}, {"state": "the first leaving gas", "is": "a molecule of CH₄", "lengths_Å": {"C113–H132": 1.09}, "bonded_neighbours_Å": {"C113": "H117 1.09, H132 1.09, H121 1.09, H125 1.09", "H132": "C113 1.09"}, "bader_charges_e": {"C113": 0.23, "H132": -0.06}, "homo_lumo_gap_eV": {"r²SCAN+rVV10": 9.7, "HSE06-D3(BJ)": 10.16}}, {"state": "the second leaving gas", "is": "a molecule of NH₃", "lengths_Å": {"N131–H130": 1.01}, "stiff_vibrations_per_cm": [1665, 1665, 3453, 3574, 3577], "bonded_neighbours_Å": {"H130": "N131 1.01", "N131": "H130 1.01, H134 1.01, H133 1.01"}, "bader_charges_e": {"H130": 0.41, "N131": -1.25}, "homo_lumo_gap_eV": {"r²SCAN+rVV10": 6.2, "HSE06-D3(BJ)": 6.75}}]}, "structures": {"about": "Positions in Å of the reacting groups and the atoms that hold them, with the vacuum along +z. The minima and saddles are r²SCAN+rVV10's. The slab is periodic in its plane, so two bonded atoms may be printed a cell apart.", "the path's start": "O57 5.38 11.07 11.75; O78 3.90 13.12 12.39; Si81 5.20 12.25 12.85; O85 6.52 13.21 12.86; C113 4.95 11.60 14.55; H117 4.07 10.96 14.60; H121 5.80 11.01 14.91; H125 4.81 12.42 15.26; F129 7.26 10.31 16.58; H130 7.75 10.93 15.98; N131 8.49 11.88 15.03; H132 7.90 12.23 14.28; H133 8.83 12.68 15.56; H134 9.30 11.45 14.58", "the saddle": "O57 5.42 11.26 11.62; O78 3.83 13.04 12.46; Si81 5.17 12.26 12.97; O85 6.60 13.09 12.83; C113 4.94 13.37 14.87; H117 4.03 12.97 15.31; H121 5.54 13.73 15.72; H125 4.71 14.29 14.33; F129 4.92 10.94 13.92; H130 7.32 11.16 14.32; N131 7.19 11.79 15.12; H132 6.18 12.46 14.93; H133 7.12 11.24 15.97; H134 7.99 12.41 15.17", "the path's end": "O57 5.34 11.01 11.72; O78 3.87 13.08 12.40; Si81 5.19 12.23 12.75; O85 6.50 13.17 12.82; C113 5.04 14.53 15.67; H117 4.45 13.68 16.00; H121 4.90 15.37 16.35; H125 4.73 14.82 14.67; F129 5.01 11.64 14.21; H130 7.98 12.05 14.30; N131 8.25 12.02 15.28; H132 6.10 14.25 15.65; H133 7.45 11.62 15.77; H134 9.00 11.34 15.35"}, "run_times": ["search for the step's paths with the learned potential PET-MAD and D3(BJ) (134 atoms): 8,705 s on 16 vCPUs (AMD EPYC).", "starts for a second search with the learned potential PET-MAD and D3(BJ) (134 atoms): 623 s on 8 vCPUs (AMD EPYC).", "searches for saddles and their ends with a learned potential, and not DFT (134 atoms): 177 s on one shared H100.", "single points on a second search's paths with the learned potential PET-MAD and D3(BJ) (134 atoms): 304 s on 4 vCPUs (AMD EPYC).", "search for the lowest product with the learned potential PET-MAD and D3(BJ), 2 runs (130 to 134 atoms): 263 to 327 s each on 16 vCPUs (AMD EPYC, Intel Xeon).", "first guesses at the step's saddles with the learned potential PET-MAD and D3(BJ) (130 atoms): 465 s on 16 vCPUs (AMD EPYC).", "relaxations with a learned potential, and not DFT (125 atoms): 25 s on one shared H100.", "checks of the proposed structures with the learned potential PET-MAD and D3(BJ) (130 atoms): 55 s on 8 vCPUs (AMD EPYC).", "search for adsorbed complexes with the learned potential PET-MAD and D3(BJ), 2 runs (134 atoms): 589 to 937 s each on 16 vCPUs (AMD EPYC, Intel Xeon).", "single points of a molecule or a capped cluster in HSE06-D3(BJ), ωB97M-V, r²SCAN+rVV10, in a triple-zeta basis, in PySCF, 9 runs (2 to 17 atoms): 10 to 132 s each on 8 vCPUs (AMD EPYC).", "CCSD(T) of a molecule or a capped cluster in a triple-zeta basis, with MP2 in a quadruple-zeta one, in PySCF, 6 runs (2 to 11 atoms): 9 to 51 s each on 8 vCPUs (AMD EPYC, Intel Xeon).", "CCSD(T) of a molecule or a capped cluster in a triple-zeta basis, with MP2 in a quadruple-zeta one, in PySCF, 3 runs (17 atoms): 163 to 230 s each on 16 vCPUs (AMD EPYC)."]}